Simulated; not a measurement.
{"formula": "Pt6Bi2P", "space_group": "C2/m", "property": "relaxed structure and formation energy", "method": {"name": "r²SCAN", "program": "dft", "known_error": "On compounds other than oxides and halides in our tests, it missed measured formation enthalpies by 0.06 eV per atom and volumes by 1.6% on average. Its competing phases and elements may have used any of our builds. Put on one zero, their energies agreed within 0.13 meV per atom in nine of ten, but about one magnetic run in fifty ended in another state."}, "notes": ["A learned potential took the relaxation's first steps, and DFT finished it. No distortion of lower symmetry was looked for, except any that an order of spins or orbitals brings, so the crystal may be unstable against one.", "The values with spin–orbit coupling rest on a further run, with no atom moved. All the others leave it out. In our tests on four compounds of Pb, formation energies lay 0.12 eV per atom below measured enthalpies on average without the coupling, and 0.03 below with it.", "The hull is built from a list of measured and predicted phases of these elements, in the same method. Most of those were relaxed by a learned potential and then loosely by DFT, which in a few left the potential's cell as it was.", "In our tests the cohesive energies of 22 transition metals missed by 0.4 eV per atom on average, and a compound carries its elements' errors in proportion.", "Without spin–orbit coupling, which lowers free atoms of Tl, Pb, Bi and Po, the cohesive energy is too high.", "The states at the Fermi level are averaged over about 0.1 eV.", "A label such as Pt1 counts that element's sites, in the structure's order.", "The formation energy is relative to fcc Pt, rhombohedral Bi and black P (measured enthalpies usually start from red P or else from white P, which lies higher).", "Our list of phases has no other structure of this formula, so none was compared."], "structure": {"cell": {"a": 9.992, "b": 5.681, "c": 5.958, "beta": 106.8}, "sites": [["Pt", "4i", 0.1194, 0, 0.7078], ["Pt", "8j", 0.1346, 0.2531, 0.2988], ["Bi", "4i", 0.3614, 0, 0.1584], ["P", "2a", 0, 0, 0]], "relaxed_in": "r²SCAN", "before_relaxation": {"source": "a calculated one from the Alexandria database", "space_group": "C2/m", "cell": {"a": 10.032, "b": 5.733, "c": 5.993, "beta": 106.44}, "sites": [["Pt", "4i", 0.1193, 0, 0.7062], ["Pt", "8j", 0.1348, 0.2536, 0.299], ["Bi", "4i", 0.361, 0, 0.1571], ["P", "2a", 0, 0, 0]]}}, "values": {"formation_energy_eV_per_atom": -0.187, "energy_above_hull_meV_per_atom": 110, "cohesive_energy_eV_per_atom": 4.86, "band_gap_eV": 0.0, "states_at_fermi_level_per_eV_per_atom": 0.68, "unenhanced_sommerfeld_coefficient_mJ_per_K2_per_mol_of_atoms": 1.6, "density_g_per_cm3": 16.61, "volume_Å3_per_atom": 17.99, "magnetic_order": "none", "formation_energy_with_spin_orbit_eV_per_atom": -0.086, "band_gap_with_spin_orbit_eV": 0.0, "states_at_fermi_level_with_spin_orbit_per_eV_per_atom": 0.69, "dimensions_of_bonding": 3, "is_polar": false, "nearest_neighbours_Å": {"Pt–P": 2.38, "Pt–Bi": 2.94}, "neighbours": {"Pt1": "1 P at 2.38 Å, 7 Pt at 2.84 to 2.91 Å and 3 Bi (2 at 2.94 and 1 at 3.05 Å)", "Pt2": "1 P at 2.38 Å, 6 Pt at 2.81 to 2.91 Å and 4 Bi (3 at 2.97 to 3.07 and 1 at 3.52 Å)", "Bi": "11 Pt (9 at 2.94 to 3.07 and 2 at 3.52 Å)", "P": "6 Pt at 2.38 Å"}, "shortest_distances_of_other_pairs_Å": {"Bi–Bi": 3.76}, "lowest_mixture_of_other_formulas": [{"formula": "PtBi", "space_group": "P6_3/mmc", "share_of_atoms": 0.444, "formation_energy_eV_per_atom": -0.277, "structure_is_from": "the Materials Project"}, {"formula": "Pt5P2", "space_group": "C2/c", "share_of_atoms": 0.389, "formation_energy_eV_per_atom": -0.445, "structure_is_from": "the Materials Project"}, {"formula": "Pt", "share_of_atoms": 0.167}], "energy_above_that_mixture_meV_per_atom": 110}, "notes_on_the_results": {"notes": ["No lower state came from starting with parallel or opposed spins."]}, "run_times": {"relaxation_and_ground_state": ["The learned potential PET-MAD, first guess at the structure, which DFT may not use (9 atoms): 13 s on 4 vCPUs (AMD EPYC).", "r²SCAN single point, 9 runs (9 atoms): from 7 s (180 k-points, light settings) to 21 s (180 k-points, spin-polarised, light settings) on 4 vCPUs (AMD EPYC), summing to 2.1 min.", "r²SCAN single point, 4 runs: from 10 s (9 atoms, 180 k-points, spin-polarised, light settings) to 21 s (18 atoms, 100 k-points, spin-polarised, light settings) on 16 vCPUs, summing to 52 s.", "r²SCAN relaxation (9 atoms, 288 k-points, 6 steps): 14 s on 16 vCPUs (Intel Xeon).", "r²SCAN single point with band energies (9 atoms, 288 k-points, bands at 398 k-points): 20 s on 16 vCPUs (AMD EPYC).", "r²SCAN single point with density of states (9 atoms, 100 k-points, 800-point k-mesh for the density of states): 8 s on 16 vCPUs (AMD EPYC).", "r²SCAN+SOC single point with density of states (9 atoms, 100 k-points, 800-point k-mesh for the density of states): 23 s on 16 vCPUs (AMD EPYC).", "Together these used 41 vCPU-minutes."]}}